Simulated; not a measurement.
{"film": "amorphous Al₃O₃N", "guest": "Ga", "method": "Plane-wave PAW DFT in our DFT code, at Γ, in fixed periodic cells with one added atom of the guest. Many starts were proposed by a learned potential, and r²SCAN found every structure here, with a cutoff of 330 eV, coarse grids and a held total spin. Energies are single points at those structures, with a free spin and the program's search for lower electronic states, in r²SCAN, r²SCAN+rVV10 and PBEsol at 570 eV, and in HSE06 and DD-PBE0 at 510 eV. (The cutoffs are smooth, and the program's warnings quote their upper ends, 10% higher.) Another method may prefer another site, spin or path than r²SCAN's. DD-PBE0 is PBE0 with 1/ε∞ of exact exchange, here 0.31. A full shell with a wide gap was tested for a magnetic state only in r²SCAN. There is no spin–orbit coupling, and no thermal or zero-point term. A cell's highest filled and lowest empty Kohn–Sham levels are given where they lie at the guest, shifted for its images, which can put them outside the gap.", "cells": "The film is modelled by 6 periodic cells, with no surface, which were chosen from 12 for a low energy and a wide gap. First the learned potential PET-MAD-S 1.6 quenched them from the melt at a median rate of about 60 K/ps, with springs to keep hot anions from pairing. r²SCAN, in an earlier build of our DFT code, then aged each by keeping whichever of over 100 local disturbances lowered it, and r²SCAN+rVV10 relaxed it to zero stress. This record uses 2 of them.", "check_against_measurements": "We found no measured energy of solution or charge level to check these against. Ten ions' bonds in silica, two silicate glasses and As₂Se₃ were a mean of 3.7% from those in X-ray absorption, and mostly too long, which missed our mark of 3%. The measured ions have compensating charges nearby, which these lack, and six are in a glass of another composition.", "known_errors": "Cells scatter by a median 0.14 eV, and in 10 trials another seed's first search moved the stablest energy by a mean of 0.15 eV (each about 6% of a typical one), and at worst by 0.65 eV. In cells four times as large, 9 energies at charge +1 moved by a mean of 0.02 eV (about 1%), 16 at +2 by 0.10 eV (2%), and 10 at higher charges by 0.25 eV (5%), and at worst by 0.53 eV. About a tenth of charged sites have a potential that is centred away from the guest, and can be further off. VASP's r²SCAN, at the same structures, differed from 21 energies of solution by a mean of 0.04 eV (1.5%). A search twice as hard found a site over 0.1 eV lower for 16 of 81 charges, and ended that much higher for 3. Real films have rarer and deeper sites, and other defects, than a few small cells do, and their density may differ.", "film_alone": {"atoms_in_a_cell": {"Al": 48, "N": 16, "O": 48}, "density_g_per_cm3": 3.19, "r²SCAN_permittivity_at_Γ_as_a_median_of_three_cells": {"static": 8.93, "optical": 3.19}, "gap_at_Γ_eV": {"r²SCAN": 3.8, "r²SCAN+rVV10": 3.74, "PBEsol": 3.14, "HSE06": 4.7, "DD-PBE0": 5.99}}, "definitions": "An energy of solution is that of moving one atom from its own crystal (orthorhombic (α) Ga, relaxed in each semilocal method on a dense mesh), or from the vacuum, to the lowest site found in a cell. Any electrons go to or from the middle of that method's gap. A real contact sets another Fermi level, and each eV higher adds the charge × 1 eV, so a negative energy needn't mean that the metal dissolves. A charge is the whole cell's, and needn't be the guest's oxidation state. Its images are corrected by Kumagai and Oba's scheme. Charges from 0 to +3 were tried. A learned potential relaxed over 100 starts in a cell, in its voids and its bonds, and at each charge r²SCAN relaxed the lowest few and some others. In cell 2 r²SCAN also started from low sites found there for Cd. The guest replaces no atom, so a slow reaction with the film could end lower. A charge has values only if r²SCAN leaves no loose electron, hole or spin in the film in at least half of the cells, though the film's own bonds may take up or give a pair of electrons. A level under 0 or over the gap lies in a band. Two of the film's atoms count as bonded up to 0.33 Å over their covalent radii's sum, unless both are Si, Ge, B or P and they share two or more N, O or C neighbours. A bond is listed as broken or made only if their distance also changes by over 0.5 Å, and a metal's contacts with metals, Si or Ge aren't listed.", "stablest_charge_at_mid-gap": {"r²SCAN": "+1", "r²SCAN+rVV10": "+1", "PBEsol": "+1", "HSE06": "+1", "DD-PBE0": "+1"}, "its_mean_energy_of_solution_eV": {"from_its_crystal": {"r²SCAN": 1.39, "r²SCAN+rVV10": 1.18, "PBEsol": 0.96}, "from_the_free_atom": {"r²SCAN": -1.45, "r²SCAN+rVV10": -1.85, "PBEsol": -2.11, "HSE06": -1.43}}, "references'_moments_μB": {"the_free_atom": 1.0}, "mean_charge_levels_over_the_valence_edge_eV": {"r²SCAN": {"+3/+1": 1.46, "+1/0": 3.44}, "r²SCAN+rVV10": {"+3/+1": 1.45, "+1/0": 3.4}, "PBEsol": {"+3/+1": 1.19, "+1/0": 3.03}, "HSE06": {"+3/+1": 2.18, "+1/0": 4.21}, "DD-PBE0": {"+3/+1": 2.92, "+1/0": 5.01}}, "methods_agree_on": {"the_stablest_charge": true, "the_sign_from_its_crystal": true, "the_sign_from_the_free_atom": true}, "by_charge": {"0": {"mean_from_its_crystal_eV": {"r²SCAN": 2.92, "r²SCAN+rVV10": 2.71, "PBEsol": 2.41}, "mean_from_the_free_atom_eV": {"r²SCAN": 0.09, "r²SCAN+rVV10": -0.32, "PBEsol": -0.65, "HSE06": 0.44, "DD-PBE0": 0.49}, "r²SCAN_lowest_sites": {"cell 1": {"from_its_crystal_eV": 3.07, "film's_bonds_changed": {"broken": {"Al–N": 2, "Al–O": 1}, "made": {"Al–N": 1, "Al–O": 2}}, "neighbours_Å": "N 1.94, O 2.11, O 2.22, Al 2.65", "guest's_Bader_charge_e": 0.66, "cell's_moment_μB": 1.0, "guest's_Hirshfeld_moment_μB": 0.02, "atoms_within_3.6_Å_of_the_guest_xyz": "N -0.15 1.78 0.75; O -1.56 -0.44 -1.36; O -1.21 -1.04 1.55; Al 2.24 -0.46 -1.33; Al -0.43 -0.65 -2.72; O 1.15 0.12 -2.68; O 1.47 0.47 2.52; O 1.01 -2.09 1.89; Al -0.56 -2.70 1.26; O 2.49 1.44 -0.97; Al 0.13 -0.75 2.95; Al 1.28 2.10 1.85; Al -0.04 3.24 -0.36; Al -1.41 2.03 2.15; O -0.40 -3.33 -0.41; O -2.84 1.17 1.47; Al -3.06 -0.63 1.69"}, "cell 2": {"from_its_crystal_eV": 2.78, "film's_bonds_changed": {"broken": {"Al–O": 5, "Al–N": 1}, "made": {"Al–O": 5}}, "neighbours_Å": "O 2.10, N 2.28, Al 2.51", "guest's_Bader_charge_e": 0.03, "cell's_moment_μB": 1.0, "guest's_Hirshfeld_moment_μB": 0.41, "highest_filled_level": {"over_the_film's_valence_edge_eV": 2.62, "share_on_the_guest": 0.41}}}}, "+1": {"mean_from_its_crystal_eV": {"r²SCAN": 1.39, "r²SCAN+rVV10": 1.18, "PBEsol": 0.96}, "mean_from_the_free_atom_eV": {"r²SCAN": -1.45, "r²SCAN+rVV10": -1.85, "PBEsol": -2.11, "HSE06": -1.43}, "r²SCAN_lowest_sites": {"cell 1": {"from_its_crystal_eV": 1.13, "charge_correction_in_that_eV": 0.15, "film's_bonds_changed": {"broken": {"Al–N": 2, "Al–O": 1}, "made": {"Al–N": 1, "Al–O": 2}}, "neighbours_Å": "N 1.94, O 2.11, O 2.23, Al 2.67", "guest's_Bader_charge_e": 0.69, "cell's_moment_μB": 0, "highest_filled_level": {"over_the_film's_valence_edge_eV": 0.02, "share_on_the_guest": 0.33}, "atoms_within_3.6_Å_of_the_guest_xyz": "N -0.14 1.78 0.75; O -1.56 -0.44 -1.36; O -1.20 -1.04 1.56; Al 2.26 -0.46 -1.33; Al -0.41 -0.65 -2.71; O 1.17 0.12 -2.68; O 1.47 0.48 2.53; O 1.02 -2.08 1.90; Al -0.54 -2.70 1.27; O 2.50 1.44 -0.97; Al 0.13 -0.74 2.95; Al 1.29 2.10 1.86; Al -0.02 3.25 -0.35; Al -1.40 2.03 2.15; O -0.39 -3.34 -0.40; O -2.83 1.17 1.49; Al -3.05 -0.62 1.70"}, "cell 2": {"from_its_crystal_eV": 1.64, "charge_correction_in_that_eV": 0.2, "film's_bonds_changed": {"broken": {"Al–O": 6, "Al–N": 1}, "made": {"Al–O": 6}}, "neighbours_Å": "N 2.00, O 2.10, Al 2.49", "guest's_Bader_charge_e": 0.6, "cell's_moment_μB": 0, "highest_filled_level": {"over_the_film's_valence_edge_eV": 0.2, "share_on_the_guest": 0.33}, "lowest_empty_level": {"over_the_film's_valence_edge_eV": 3.49, "share_on_the_guest": 0.33}, "atoms_within_3.6_Å_of_the_guest_xyz": "N 0.65 -1.05 -1.58; O -2.04 -0.16 0.44; Al 1.13 -0.51 2.16; Al 0.35 0.33 -2.84; Al -0.54 -2.44 -1.45; O 0.93 2.78 0.07; Al -2.04 -0.09 2.24; N 2.72 0.36 1.39; O -0.47 -0.31 3.07; O 1.04 -2.28 1.90; N -0.05 2.07 -2.38; Al 2.08 2.08 1.17; O -1.22 -3.05 0.11; O 0.86 2.13 2.48; Al -3.11 -1.25 -0.53; O -2.14 -1.82 -2.01; Al 2.39 -1.91 -1.79"}}}, "+2": {"mean_from_its_crystal_eV": {"r²SCAN": 2.02, "r²SCAN+rVV10": 1.77, "PBEsol": 1.51}, "mean_from_the_free_atom_eV": {"r²SCAN": -0.82, "r²SCAN+rVV10": -1.26, "PBEsol": -1.56, "HSE06": -0.99, "DD-PBE0": -1.16}, "r²SCAN_lowest_sites": {"cell 1": {"from_its_crystal_eV": 2.3, "charge_correction_in_that_eV": 0.66, "film's_bonds_changed": {"broken": {"Al–N": 1, "Al–O": 2}, "made": {"Al–O": 2}}, "neighbours_Å": "N 1.89, O 1.95, O 2.08", "guest's_Bader_charge_e": 1.26, "cell's_moment_μB": 1.0, "guest's_Hirshfeld_moment_μB": 0.46, "highest_filled_level": {"over_the_film's_valence_edge_eV": 0.2, "share_on_the_guest": 0.44}, "lowest_empty_level": {"over_the_film's_valence_edge_eV": 1.72, "share_on_the_guest": 0.38}}, "cell 2": {"from_its_crystal_eV": 1.73, "charge_correction_in_that_eV": 0.71, "film's_bonds_changed": {"broken": {"Al–O": 6, "Al–N": 1}, "made": {"Al–O": 6}}, "neighbours_Å": "O 1.94, N 1.96, O 2.01", "guest's_Bader_charge_e": 1.29, "cell's_moment_μB": 1.0, "guest's_Hirshfeld_moment_μB": 0.43, "highest_filled_level": {"over_the_film's_valence_edge_eV": 1.23, "share_on_the_guest": 0.4}}}}, "+3": {"mean_from_its_crystal_eV": {"r²SCAN+rVV10": 2.02, "PBEsol": 1.72}, "mean_from_the_free_atom_eV": {"r²SCAN+rVV10": -1.01, "PBEsol": -1.34, "HSE06": -1.08, "DD-PBE0": -1.37}, "r²SCAN_lowest_sites": {"cell 1": {"from_its_crystal_eV": 2.57, "charge_correction_in_that_eV": 1.66, "film's_bonds_changed": {"broken": {"Al–N": 1, "Al–O": 2}, "made": {"Al–O": 2}}, "neighbours_Å": "N 1.85, O 1.88, O 1.88, O 1.97", "guest's_Bader_charge_e": 1.88, "cell's_moment_μB": 0, "atoms_within_3.6_Å_of_the_guest_xyz": "N 1.39 1.23 0.02; O -1.47 0.51 1.05; O -0.40 -0.95 -1.57; O 0.02 -1.58 1.18; Al -1.83 -1.27 1.49; Al 2.23 1.08 -1.68; O 0.43 0.07 3.18; Al -2.00 -1.87 -1.71; Al 1.14 3.00 -0.55; Al 1.48 -1.37 2.58; Al 0.78 -1.32 -2.90; Al 2.59 1.45 1.42; N -2.82 -1.76 -0.06; Al 0.01 1.84 2.80; O 2.22 -0.49 -2.46; Al 0.71 -3.23 0.86; O 2.77 -0.13 2.12; Al -3.01 1.47 1.12"}, "cell 2": {"charge_correction_in_that_eV": 1.69, "film's_bonds_changed": {"broken": {"Al–O": 7, "Al–N": 1}, "made": {"Al–O": 7}}, "neighbours_Å": "O 1.86, O 1.88, N 1.95, O 1.99", "guest's_Bader_charge_e": 1.85, "cell's_moment_μB": 0, "atoms_within_3.6_Å_of_the_guest_xyz": "O 0.95 -0.06 1.60; O 0.38 0.83 -1.64; N -0.19 -1.94 0.01; O -0.41 1.88 0.49; Al 0.59 -1.80 1.78; Al -1.02 2.01 -1.37; O 2.28 -1.02 -1.22; Al 0.58 1.58 2.26; Al 0.97 -2.25 -1.44; O -2.59 1.46 -0.51; Al 2.08 0.50 -2.15; O -1.06 -1.31 2.62; O -2.55 -0.72 -2.14; O -0.09 -1.98 -2.87; O 2.19 -2.57 1.00"}}}}, "doubts": ["Some of these results are doubtful; see the notes after them."], "notes_on_the_results": {"doubts": ["At charge 0 in cell 1, in r²SCAN, r²SCAN+rVV10, PBEsol, HSE06 and DD-PBE0, an electron lies in the film, away from the guest.", "At charge 0 in cell 1, the program questions the state or energy in HSE06 and DD-PBE0 (gap_may_close)."]}, "run_times": ["the guest's starting places, by geometry alone, 2 runs: 27 s each on 4 vCPUs (Intel Xeon).", "relaxations with a learned potential, and not DFT, 16 runs (113 atoms): 3 to 27 s each on one shared H100.", "relaxations at each charge, in r²SCAN at the searches' cutoff, in our DFT code, 2 runs (113 atoms): 864 to 1,117 s each on 8 vCPUs (AMD EPYC 9755).", "relaxations at each charge, in r²SCAN at the searches' cutoff, in our DFT code, 5 runs (113 atoms): 40 to 264 s each on 4 vCPUs (AMD EPYC 9755).", "single points in r²SCAN, then r²SCAN+rVV10, then PBEsol, with the search for lower states, in our DFT code, 10 runs (112 to 113 atoms): 37 to 201 s each on 8 vCPUs (AMD EPYC, Intel Xeon).", "single points in HSE06, then DD-PBE0, with the search for lower states, in our DFT code, 2 runs (112 atoms): 12 to 13 s each on one H200.", "relaxations of the film with the guest taken out, in r²SCAN at the searches' cutoff, in our DFT code, 2 runs (112 atoms): 378 to 620 s each on 4 vCPUs (Intel Xeon).", "single points in r²SCAN, with the search for lower states, in our DFT code, 2 runs (112 atoms): 107 to 142 s each on 8 vCPUs (AMD EPYC, AMD EPYC 9755).", "single points in HSE06, then DD-PBE0, with the search for lower states, in our DFT code, 8 runs (113 atoms): 15 to 27 s each on one H100.", "the free atom in r²SCAN, in our DFT code (1 atoms): 166 s on 8 vCPUs (AMD EPYC).", "the free atom in r²SCAN+rVV10, in our DFT code (1 atoms): 173 s on 8 vCPUs (AMD EPYC).", "the free atom in PBEsol, in our DFT code (1 atoms): 154 s on 8 vCPUs (AMD EPYC).", "the free atom in HSE06, in our DFT code (1 atoms): 164 s on 8 vCPUs (AMD EPYC).", "the free atom in DD-PBE0, in our DFT code (1 atoms): 453 s on 8 vCPUs (AMD EPYC 9755).", "the guest's own crystal, relaxed in r²SCAN, in our DFT code (4 atoms): 36 s on 8 vCPUs (AMD EPYC).", "the guest's own crystal, relaxed in r²SCAN+rVV10, in our DFT code (4 atoms): 31 s on 8 vCPUs (AMD EPYC).", "the guest's own crystal, relaxed in PBEsol, in our DFT code (4 atoms): 22 s on 8 vCPUs (AMD EPYC)."]}